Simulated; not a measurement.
{"material": "amorphous SiO₂/largely crystalline HfO₂ with an oxide layer of 75% Ta and 25% Ca", "family": "dipole layers between amorphous silica and largely crystalline hafnia", "design": {"dopant": "Ca", "codopant": "Ta", "share": 75}, "added_cations_1e14_per_cm2": {"Ca": 1.81, "Ta": 5.44}, "method": "Learned potentials made this structure. NEP89 quenched the two films, and PET-MAD relaxed them, and then, with every mass set to 25 u, melted the middle of the stack at 5000 K, held it at 3200 K for 4.5 ps, cooled it to 1400 K in 9 ps and then to 100 K, and relaxed it. r²SCAN at 500 eV (PAW, Γ point, dipole correction) then relaxed it for up to 12 steps, towards 0.12 eV/Å. Atoms tagged 0 stayed where the potentials put them, and those tagged 2 moved as one body. The undoped stacks' and crystalline oxides' values were calculated beforehand in the DFT code, with the same PAW files. A threshold shift is the vacuum step of a blank, which is the same stack with a layer of HfO₂, less this stack's.", "check_against_measurements": "This method missed its check: for six elements, differences between mean shifts were 0.32 V off, where 0.25 was allowed and predicting no change gives 0.44. That supports a large change's direction, and not its size. The other quantities are unchecked. No measured shift was compared for Ca.", "limits": "There is no silicon channel, gate metal or fixed charge, and the layer was put at the interface by hand. The potentials have no explicit long-range electrostatics. PET-MAD's energies favour large dipoles more than r²SCAN's do, so it probably exaggerates differences between layers. The slab's free faces can set its gap. The melt's height is fixed by an assumed volume for each oxide, which the added thickness mostly repeats.", "note": "This is one small glass. Its step scatters from glass to glass by 0.6 to 1.2 V, depending on the layer, so only the mean of many is a prediction. A state's shares are as the DFT code divides it among the atoms, and another division would give other shares.", "zero_of_the_shifts": "The blank only adds HfO₂ to HfO₂, which should shift nothing, yet its vacuum step lies 0.26 ± 0.05 V from that of the stack with no layer, for an unknown cause. So the zero of these shifts is unsure by about that much, and those from the blank were mostly more negative than the measured ones.", "threshold_shift_of_all_cells_V": {"mean": -0.268, "standard_error": 0.07, "cells": 128, "mean_from_the_stack_with_no_layer": -0.003}, "r2SCAN": {"vacuum_step_hafnia_less_silica_eV": -1.026, "slab_gap_eV": 3.895, "highest_filled_state_shares": {"Si": 0.0, "O": 0.95, "Hf": 0.04, "Ca": 0.0, "Ta": 0.01}, "lowest_empty_state_shares": {"Si": 0.02, "O": 0.34, "Hf": 0.06, "Ca": 0.01, "Ta": 0.57}, "threshold_shift_V": -0.752, "largest_force_left_eV_per_angstrom": 0.083, "dopants": {"Ca": {"effective_coordination_number": 4.89, "oxygen_bond_angstrom": 2.345, "share_of_its_oxygens_on_Si": 0.64, "share_of_its_oxygens_on_Hf": 0.45}, "Ta": {"effective_coordination_number": 5.47, "oxygen_bond_angstrom": 1.983, "share_of_its_oxygens_on_Si": 0.2, "share_of_its_oxygens_on_Hf": 0.8}}, "Si_O_Si_bridges": 42, "oxygens_on_one_Si": 12, "O_O_bonds": 0}, "structure_from_the_learned_potentials": {"cell_angstrom": [10.5, 10.5, 29.0], "elements": "Si O O Si O O O O O O O O O O Si O O O O Si O Si O Si O O O Si O O Si O Si Si O O O O O Si O O Si Si Si Si Si O O O O O O Si Si O O O Si Si Si Si O O O O O O Si Si O O O O O Hf O O Hf Hf O O O Hf Hf O Hf O Hf O O Hf O O O O O O O O O O Hf Hf O Hf O Hf Hf Hf O O Hf O O O O O O O O Hf O O O O O O Hf O O Hf O Hf Hf O Hf O Hf Hf Hf O O O O O Ca O O Ta O O Ta Ta Ta O O O O Ta O O O Ca O Ta O O O", "tags": "0110000011001011011111110101001001100110111010111110011011000011000001101222211212122212221112222212212111211111211122111211212112221111222121221111111111111111111111111", "positions_angstrom": [[5.218, 5.362, 7.859], [1.464, 6.328, 11.601], [8.829, 3.671, 9.363], [4.324, 3.213, 5.97], [1.137, 1.319, 5.786], [6.629, 0.207, 5.988], [0.399, 10.289, 7.94], [4.559, 6.758, 7.3], [1.819, 2.723, 10.616], [2.186, 2.258, 13.423], [2.836, 3.386, 5.328], [2.194, 7.564, 6.516], [0.869, 8.066, 9.737], [7.838, 1.337, 8.106], [1.596, 2.092, 9.09], [0.891, 5.216, 9.194], [4.456, 1.588, 6.099], [9.135, 9.39, 9.611], [5.061, 7.652, 10.749], [9.972, 3.926, 13.989], [5.289, 5.395, 9.455], [3.899, 10.273, 9.104], [2.686, 0.867, 9.036], [9.002, 6.48, 15.143], [0.028, 6.51, 5.368], [8.421, 1.246, 10.603], [10.154, 7.907, 7.521], [0.709, 6.51, 10.203], [5.563, 3.87, 5.094], [4.366, 4.037, 7.393], [1.219, 2.352, 12.112], [4.326, 9.26, 6.147], [7.028, 4.199, 5.796], [9.74, 4.97, 8.985], [8.809, 10.21, 18.272], [3.38, 8.829, 8.512], [7.637, 2.713, 6.004], [4.424, 10.138, 10.633], [1.122, 9.168, 13.431], [1.472, 2.885, 6.065], [3.994, 5.452, 11.8], [6.984, 9.456, 10.769], [5.489, 9.1, 11.318], [0.607, 7.782, 6.198], [2.801, 6.255, 12.576], [0.201, 0.11, 6.319], [8.421, 10.144, 10.853], [6.678, 5.808, 11.705], [2.378, 5.399, 13.92], [8.389, 7.753, 14.31], [3.306, 7.695, 13.03], [1.792, 2.91, 7.656], [9.182, 0.542, 6.007], [5.32, 6.048, 10.963], [8.872, 2.022, 9.238], [9.522, 5.233, 7.417], [7.84, 6.0, 16.139], [0.55, 0.872, 11.957], [10.381, 8.952, 8.753], [7.81, 1.194, 6.504], [5.103, 0.162, 6.54], [3.623, 8.076, 7.087], [10.475, 1.836, 9.082], [9.325, 5.431, 13.845], [5.194, 0.178, 8.148], [0.514, 9.245, 5.483], [6.644, 5.122, 7.091], [0.252, 3.848, 5.591], [9.777, 5.136, 5.83], [0.027, 10.262, 13.039], [0.669, 3.858, 15.153], [8.309, 4.967, 5.108], [8.794, 2.956, 14.475], [5.296, 8.584, 22.081], [5.297, 5.864, 21.897], [1.799, 7.119, 23.478], [1.798, 5.865, 21.897], [8.948, 7.625, 18.721], [8.688, 5.822, 19.722], [5.294, 1.864, 23.47], [6.992, 9.907, 20.194], [3.544, 0.57, 23.835], [3.558, 10.388, 20.263], [7.045, 9.701, 22.367], [0.046, 4.456, 22.384], [1.793, 3.339, 22.088], [6.525, 8.869, 14.697], [7.042, 3.011, 23.904], [8.793, 1.864, 23.473], [8.796, 3.342, 22.092], [3.77, 7.072, 19.771], [1.253, 1.758, 15.443], [5.381, 9.97, 18.1], [7.045, 8.265, 23.901], [1.789, 0.615, 21.884], [8.8, 5.87, 21.903], [8.792, 0.617, 21.884], [1.798, 8.586, 22.08], [5.818, 7.032, 17.781], [0.044, 3.01, 23.906], [5.294, 0.613, 21.883], [0.077, 3.472, 12.539], [3.546, 4.454, 22.377], [1.676, 0.836, 19.802], [10.171, 9.168, 16.5], [4.232, 0.554, 16.595], [3.547, 8.267, 23.9], [1.934, 5.932, 19.729], [7.048, 3.242, 18.112], [3.574, 3.586, 18.025], [6.95, 4.707, 20.3], [4.997, 2.023, 18.141], [5.297, 7.117, 23.48], [8.547, 4.451, 18.312], [6.829, 7.202, 20.011], [7.139, 1.955, 19.684], [7.042, 0.569, 23.84], [3.549, 5.822, 23.852], [4.654, 9.389, 15.434], [5.208, 1.566, 15.316], [3.608, 4.633, 20.119], [3.547, 9.702, 22.363], [1.555, 10.143, 18.216], [7.462, 9.165, 16.504], [7.047, 5.822, 23.857], [5.406, 4.672, 18.26], [8.797, 8.588, 22.089], [2.614, 2.396, 19.193], [8.874, 0.926, 19.884], [5.296, 3.338, 22.085], [0.054, 5.823, 23.86], [1.792, 1.864, 23.471], [0.08, 5.157, 20.219], [5.348, 0.655, 19.719], [2.792, 8.835, 14.565], [10.466, 1.959, 19.874], [0.048, 9.704, 22.365], [0.041, 0.569, 23.84], [8.799, 7.12, 23.485], [7.094, 8.673, 18.474], [7.046, 4.456, 22.382], [6.146, 3.061, 13.437], [3.544, 3.011, 23.901], [0.051, 8.266, 23.899], [6.462, 3.843, 16.094], [2.459, 0.123, 15.537], [4.044, 3.459, 14.136], [10.342, 1.406, 16.751], [7.74, 1.723, 16.869], [0.083, 8.936, 18.346], [2.023, 5.064, 17.733], [5.71, 9.202, 12.9], [1.814, 5.649, 15.845], [5.321, 6.058, 19.752], [5.855, 5.78, 16.31], [1.122, 7.46, 18.793], [3.982, 5.018, 16.046], [10.444, 9.823, 20.221], [2.899, 2.454, 16.436], [6.982, 2.334, 14.844], [9.524, 6.182, 10.17], [0.014, 6.377, 15.82], [7.596, 0.374, 14.665], [8.422, 6.849, 12.146], [5.716, 6.972, 14.922], [8.933, 0.203, 16.206], [9.194, 9.664, 12.224], [2.411, 7.393, 15.852], [10.206, 0.543, 14.445]]}, "structure_after_r2SCAN": {"cell_angstrom": [10.5, 10.5, 29.0], "elements": "Si O O Si O O O O O O O O O O Si O O O O Si O Si O Si O O O Si O O Si O Si Si O O O O O Si O O Si Si Si Si Si O O O O O O Si Si O O O Si Si Si Si O O O O O O Si Si O O O O O Hf O O Hf Hf O O O Hf Hf O Hf O Hf O O Hf O O O O O O O O O O Hf Hf O Hf O Hf Hf Hf O O Hf O O O O O O O O Hf O O O O O O Hf O O Hf O Hf Hf O Hf O Hf Hf Hf O O O O O Ca O O Ta O O Ta Ta Ta O O O O Ta O O O Ca O Ta O O O", "tags": "0110000011001011011111110101001001100110111010111110011011000011000001101222211212122212221112222212212111211111211122111211212112221111222121221111111111111111111111111", "positions_angstrom": [[5.218, 5.362, 7.859], [1.319, 6.324, 11.582], [8.772, 3.686, 9.371], [4.324, 3.213, 5.97], [1.137, 1.319, 5.786], [6.629, 0.207, 5.988], [0.399, 10.289, 7.94], [4.559, 6.758, 7.3], [1.746, 2.724, 10.565], [1.932, 2.257, 13.323], [2.836, 3.386, 5.328], [2.194, 7.564, 6.516], [0.84, 8.079, 9.751], [7.838, 1.337, 8.106], [1.546, 2.086, 9.055], [0.834, 5.206, 9.206], [4.456, 1.588, 6.099], [9.083, 9.398, 9.528], [4.916, 7.656, 10.644], [9.695, 3.955, 13.75], [5.276, 5.371, 9.452], [3.857, 10.301, 9.058], [2.638, 0.87, 8.978], [8.72, 6.473, 14.927], [0.028, 6.51, 5.368], [8.321, 1.247, 10.568], [10.154, 7.907, 7.521], [0.625, 6.52, 10.174], [5.563, 3.87, 5.094], [4.366, 4.037, 7.393], [1.02, 2.342, 11.989], [4.326, 9.26, 6.147], [7.028, 4.199, 5.796], [9.688, 4.971, 8.98], [8.503, 10.275, 18.033], [3.38, 8.829, 8.512], [7.637, 2.713, 6.004], [4.332, 10.186, 10.592], [0.888, 9.144, 13.28], [1.472, 2.885, 6.065], [3.869, 5.48, 11.733], [6.873, 9.399, 10.579], [5.381, 9.099, 11.183], [0.607, 7.782, 6.198], [2.674, 6.278, 12.505], [0.201, 0.11, 6.319], [8.282, 10.136, 10.723], [6.553, 5.902, 11.728], [2.198, 5.396, 13.802], [8.12, 7.775, 14.148], [3.15, 7.732, 12.935], [1.792, 2.91, 7.656], [9.182, 0.542, 6.007], [5.216, 6.07, 10.935], [8.824, 2.043, 9.235], [9.522, 5.233, 7.417], [7.529, 5.965, 15.874], [0.394, 0.846, 11.787], [10.381, 8.952, 8.753], [7.81, 1.194, 6.504], [5.103, 0.162, 6.54], [3.623, 8.076, 7.087], [10.418, 1.858, 9.031], [9.093, 5.475, 13.604], [5.194, 0.178, 8.148], [0.514, 9.245, 5.483], [6.644, 5.122, 7.091], [0.252, 3.848, 5.591], [9.777, 5.136, 5.83], [-0.168, 10.266, 12.882], [0.362, 3.902, 14.938], [8.309, 4.967, 5.108], [8.491, 3.003, 14.2], [4.962, 8.701, 21.816], [4.964, 5.982, 21.632], [1.466, 7.236, 23.213], [1.465, 5.983, 21.632], [8.63, 7.686, 18.469], [8.369, 5.887, 19.455], [4.96, 1.981, 23.205], [6.676, 10.018, 19.948], [3.211, 0.688, 23.57], [3.241, 10.469, 19.996], [6.712, 9.819, 22.102], [-0.287, 4.574, 22.119], [1.46, 3.456, 21.823], [6.248, 8.842, 14.552], [6.709, 3.128, 23.639], [8.459, 1.981, 23.208], [8.462, 3.459, 21.826], [3.445, 7.135, 19.503], [0.981, 1.806, 15.284], [5.082, 10.046, 17.87], [6.711, 8.383, 23.636], [1.456, 0.732, 21.618], [8.466, 5.987, 21.638], [8.459, 0.734, 21.619], [1.464, 8.703, 21.815], [5.54, 7.097, 17.546], [-0.29, 3.128, 23.641], [4.961, 0.73, 21.618], [-0.15, 3.456, 12.333], [3.212, 4.571, 22.112], [1.364, 0.914, 19.537], [9.854, 9.214, 16.263], [3.944, 0.617, 16.376], [3.214, 8.384, 23.634], [1.609, 6.001, 19.475], [6.744, 3.278, 17.806], [3.301, 3.68, 17.799], [6.622, 4.828, 20.053], [4.709, 2.103, 17.883], [4.963, 7.235, 23.214], [8.214, 4.51, 18.054], [6.505, 7.324, 19.792], [6.84, 2.05, 19.405], [6.709, 0.686, 23.574], [3.216, 5.94, 23.587], [4.377, 9.424, 15.246], [4.922, 1.571, 15.064], [3.297, 4.702, 19.836], [3.213, 9.819, 22.098], [1.24, 10.206, 17.959], [7.17, 9.244, 16.297], [6.713, 5.94, 23.592], [5.147, 4.738, 18.014], [8.463, 8.706, 21.824], [2.322, 2.443, 18.914], [8.568, 1.02, 19.624], [4.963, 3.455, 21.82], [-0.28, 5.94, 23.595], [1.459, 1.981, 23.206], [-0.253, 5.238, 19.961], [5.034, 0.75, 19.466], [2.532, 8.854, 14.444], [10.158, 2.039, 19.614], [-0.286, 9.821, 22.1], [-0.292, 0.686, 23.575], [8.465, 7.238, 23.22], [6.798, 8.764, 18.262], [6.712, 4.573, 22.117], [5.846, 2.986, 13.114], [3.21, 3.129, 23.636], [-0.283, 8.384, 23.634], [6.106, 3.852, 15.783], [2.169, 0.154, 15.367], [3.796, 3.455, 13.98], [10.028, 1.475, 16.552], [7.436, 1.768, 16.594], [-0.229, 9.004, 18.107], [1.683, 5.086, 17.522], [5.61, 9.245, 12.742], [1.497, 5.665, 15.661], [5.023, 6.16, 19.491], [5.557, 5.804, 16.096], [0.806, 7.518, 18.534], [3.68, 5.037, 15.902], [10.118, 9.901, 19.962], [2.631, 2.517, 16.206], [6.69, 2.333, 14.544], [9.442, 6.228, 10.092], [-0.295, 6.404, 15.637], [7.342, 0.406, 14.414], [8.278, 7.044, 11.975], [5.382, 6.982, 14.706], [8.651, 0.264, 15.962], [9.008, 9.63, 12.104], [2.101, 7.408, 15.696], [9.964, 0.592, 14.239]]}, "run_times": ["melt and quench of 2 cells with the learned potential PET-MAD, 64 runs (169 atoms): 2,121 to 4,996 s each on 4 vCPUs (AMD EPYC, Intel Xeon).", "r²SCAN relaxation, 128 runs (169 atoms): 104 to 1,045 s each on 16 vCPUs (AMD EPYC, Intel Xeon).", "HSE06 single point, 4 runs (169 atoms): 406 to 755 s each on 16 vCPUs (AMD EPYC)."]}